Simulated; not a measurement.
{"formula": "CsLiPbCl6", "space_group": "P312", "property": "relaxed structure and formation energy", "method": {"name": "r²SCAN+rVV10", "program": "dft"}, "notes": ["A learned potential took the relaxation's first steps, and DFT finished it. No distortion of lower symmetry was looked for, except any that an order of spins or orbitals brings, so the crystal may be unstable against one.", "The values with spin–orbit coupling rest on a further run, with no atom moved. All the others leave it out. In our tests on four compounds of Pb, formation energies lay 0.12 eV per atom below measured enthalpies on average without the coupling, and 0.03 below with it.", "The hull is built from a list of measured and predicted phases of these elements, in the same method. Most of those were relaxed by a learned potential and then loosely by DFT, which in a few left the potential's cell as it was.", "Without spin–orbit coupling, which lowers free atoms of Tl, Pb, Bi and Po, the cohesive energy is too high.", "The formation energy is relative to bcc Cs, bcc Li, fcc Pb and Cl₂ molecules.", "Our list of phases has no other structure of this formula, so none was compared.", "The gap of a halide in r²SCAN+rVV10 is typically 25 to 35% too narrow, by our tests."], "structure": {"cell": {"a": 6.557, "c": 7.802}, "sites": [["Cs", "1a", 0, 0, 0], ["Li", "1d", "1/3", "2/3", 0.5], ["Pb", "1f", "2/3", "1/3", 0.5], ["Cl", "6l", 0.3668, 0.0003, 0.6874]], "relaxed_in": "r²SCAN+rVV10", "before_relaxation": {"source": "a calculated one from the Alexandria database", "space_group": "P312", "cell": {"a": 6.763, "c": 7.838}, "sites": [["Cs", "1a", 0, 0, 0], ["Li", "1d", "1/3", "2/3", 0.5], ["Pb", "1f", "2/3", "1/3", 0.5], ["Cl", "6l", 0.3771, 0.0028, 0.6897]]}}, "values": {"formation_energy_eV_per_atom": -1.518, "energy_above_hull_meV_per_atom": 66, "cohesive_energy_eV_per_atom": 3.0, "band_gap_eV": 2.15, "gap_is_direct": false, "least_direct_gap_eV": 2.16, "density_g_per_cm3": 3.2, "volume_Å3_per_atom": 32.27, "magnetic_order": "none", "formation_energy_with_spin_orbit_eV_per_atom": -1.493, "band_gap_with_spin_orbit_eV": 2.15, "least_direct_gap_with_spin_orbit_eV": 2.15, "dimensions_of_bonding": 3, "is_polar": false, "nearest_neighbours_Å": {"Li–Cl": 2.55, "Pb–Cl": 2.55, "Cs–Cl": 3.42}, "neighbours": {"Cs": "6 Cl at 3.42 Å", "Li": "6 Cl at 2.55 Å [LiCl₆ octahedron, angles 84 to 96°]", "Pb": "6 Cl at 2.55 Å [PbCl₆ octahedron, angles 84 to 96°]", "Cl": "1 Pb at 2.55 Å, 1 Li at 2.55 Å and 1 Cs at 3.42 Å"}, "shortest_distances_of_other_pairs_Å": {"Li–Pb": 3.79}, "lowest_mixture_of_other_formulas": [{"formula": "Cs2PbCl6", "space_group": "Fm-3m", "share_of_atoms": 0.5, "formation_energy_eV_per_atom": -1.689, "structure_is_from": "the Materials Project"}, {"formula": "LiCl", "space_group": "Fm-3m", "share_of_atoms": 0.222, "formation_energy_eV_per_atom": -2.126, "structure_is_from": "the Materials Project"}, {"formula": "PbCl2", "space_group": "Pnma", "share_of_atoms": 0.167, "formation_energy_eV_per_atom": -1.464, "structure_is_from": "the Materials Project"}, {"formula": "Cl2", "space_group": "Cmce", "share_of_atoms": 0.111, "formation_energy_eV_per_atom": -0.207, "structure_is_from": "the Materials Project"}], "energy_above_that_mixture_meV_per_atom": 66}, "notes_on_the_results": {"notes": ["Through its 6 Cl, Li shares edges with 3 Pb. Through its 6 Cl, Pb shares edges with 3 Li. That count leaves out Cs.", "No moments survive from a start with parallel spins.", "The band gap is indirect, from a point near k = (0.22, −0.11, 0.22) to Γ. At their nearest, the two edges' k-points lie 0.28 Å⁻¹ apart. The least direct gap lies at Γ. Here k is in the reciprocal axes of the conventional cell."], "on_the_method": {"known_error": "On compounds with a large volume per atom in our tests, it missed measured formation enthalpies by 0.06 eV per atom and volumes by 1.7% on average. Its competing phases and elements may have used any of our builds. Put on one zero, their energies agreed within 0.13 meV per atom in nine of ten, but about one magnetic run in fifty ended in another state."}}, "run_times": {"relaxation_and_ground_state": ["The learned potential PET-MAD, first guess at the structure, which DFT may not use (9 atoms): 13 s on 4 vCPUs (AMD EPYC).", "r²SCAN+rVV10 single point, 3 runs (9 atoms): from 14 s (3×3×3 k-mesh) to 22 s (150 k-points) on 4 vCPUs (Intel Xeon), summing to 54 s.", "r²SCAN+rVV10 relaxation (9 atoms, 48 k-points, 5 steps): 23 s on 4 vCPUs (Intel Xeon).", "r²SCAN+rVV10 single point with band energies, 2 runs (9 atoms, 48 k-points): 22 s (bands at 25 k-points) and 25 s (bands at 34 k-points) on 4 vCPUs (Intel Xeon).", "r²SCAN+rVV10+SOC single point with band energies (9 atoms, 3×3×3 k-mesh, bands at 11 k-points): 10 s on 16 vCPUs (Intel Xeon).", "Together these used 12 vCPU-minutes."]}}